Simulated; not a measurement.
{"formula": "KFeO2", "space_group": "Pbca", "property": "a calculation that gave no result", "of": "relaxed structure and ground state", "method": {"name": "BEEF-vdW", "program": "VASP 6.6.1", "in_general": "The crystal is relaxed with density functional theory in VASP, a plane-wave PAW code, using BEEF-vdW, a nonlocal van der Waals functional that was trained on molecules, solids and surfaces, with spin. DFT starts from a learned potential's guess (PET-MAD or PET-OMat) where that lies near the starting structure, and from the starting structure too where the guess goes far. A few collinear magnetic orders are tried wherever a moment survives, and the relaxation keeps the starting symmetry unless such an order lowers it. All this is at 0 K, for perfectly ordered crystals, without zero-point energy, spin–orbit coupling or a Hubbard U. VASP gives the energies, forces and stresses, and our own optimiser moves the atoms and the cell, with the stress corrected for the finite cutoff."}, "notes": ["Its times may leave out other runs that it had begun."], "structure": {"relaxed_in": null, "starting_structure": "a measured one from the Crystallography Open Database", "before_relaxation": {"space_group": "Pbca", "cell": {"a": 5.577, "b": 11.227, "c": 15.89}, "sites": [["K", "8c", 0.184, 0.238, 0.18], ["K", "8c", 0.242, 0.008, 0.572], ["Fe", "8c", 0.215, 0.237, 0.435], ["Fe", "8c", 0.243, 0.506, 0.817], ["O", "8c", 0.068, 0.519, 0.216], ["O", "8c", 0.091, 0.711, 0.017], ["O", "8c", 0.157, 0.584, 0.404], ["O", "8c", 0.218, 0.169, 0.839]]}}, "notes_on_the_results": {"notes": ["It was stopped before it finished."]}, "run_times": {"this_calculation": ["The learned potential PET-OMat, first guess at the structure, which DFT may not use (64 atoms): 15 s on 4 vCPUs (AMD EPYC).", "VASP, BEEF-vdW single point, 16 runs (64 atoms): from 14 min (8 k-points, light settings) to 88 min (32 k-points, spin-polarised) on 32 vCPUs, summing to 10 h.", "The learned potential PET-OMat, finite-difference Hessian to precondition DFT's relaxation, 4 runs (64 atoms): 16 to 24 s each on 4 vCPUs (AMD EPYC), summing to 74 s.", "VASP, BEEF-vdW relaxation, 4 runs (64 atoms, spin-polarised): from 88 min (6 k-points, 4 steps) to 7.0 h (8 k-points, 13 steps) on 32 vCPUs, summing to 19 h.", "VASP, BEEF-vdW single point with band energies, unfinished (64 atoms, 30 k-points, spin-polarised): 10 h on 32 vCPUs (Intel Xeon).", "Together these used 1259 vCPU-hours."]}}